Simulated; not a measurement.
{"formula": "CaMn6As4", "space_group": "P-6m2", "property": "electric field gradients and quadrupole couplings", "method": {"name": "r²SCAN", "program": "dft", "known_error": "In our tests on 74 crystals, none a known magnet or with a U, 83 quadrupole couplings lay typically 10% from the measured ones, but small ones can be far off, and in four salts with nearly degenerate d orbitals Fe's Mössbauer splittings were mostly 1.6 to 3 times too large."}, "notes": ["The gradients are for atoms at rest. Vzz is the tensor's principal value of largest size. A coupling is the size of eQVzz/h, for the isotope's tabulated quadrupole moment Q (Stone, IAEA, INDC(NDS)-0833, 2021). A site's number counts its element's sites in the structure's order.", "The gradients are those of the magnetic state, whose order, uneven filling of the orbitals or slight distortion can give a site a gradient or an asymmetry that the structure's symmetry forbids. Where it makes a site's atoms differ, the largest is given. An NQR line leaves out the hyperfine field of that order, which would split it.", "The remaining notes are on the crystal's structure and ground state.", "A non-collinear magnetic order, of which none was calculated, may be lower.", "r²SCAN can give a metal moments that are too large, or that the real one lacks, and can choose the wrong order.", "r²SCAN's large moments on Mn made several metals' volumes over 5% too large in our tests."], "caution": "Some of these results are doubtful; see the notes after them.", "structure": {"cell": {"a": 7.5, "c": 3.903}, "sites": [["Ca", "1a", 0, 0, 0], ["Mn", "3j", 0.5409, 0.4591, 0], ["Mn", "3k", 0.2036, 0.7964, 0.5], ["As", "1c", "1/3", "2/3", 0], ["As", "3k", 0.8221, 0.1779, 0.5]], "relaxed_in": "r²SCAN", "starting_structure": "a calculated one from the Alexandria database"}, "values": {"sites": {"Ca": {"Vzz_1e21_V_per_m2": -1.72, "asymmetry": 0.0, "isotope": "43Ca", "quadrupole_coupling_size_MHz": 1.7, "highest_NQR_line_MHz": 0.365}, "Mn1": {"Vzz_1e21_V_per_m2": -1.83, "asymmetry": 0.54, "isotope": "55Mn", "quadrupole_coupling_size_MHz": 14.6, "highest_NQR_line_MHz": 4.15}, "Mn2": {"Vzz_1e21_V_per_m2": -3.49, "asymmetry": 0.81, "isotope": "55Mn", "quadrupole_coupling_size_MHz": 27.8, "highest_NQR_line_MHz": 7.6}, "As1": {"Vzz_1e21_V_per_m2": -2.32, "asymmetry": 0.0, "Vzz_axis": "along c", "isotope": "75As", "quadrupole_coupling_size_MHz": 17.4, "highest_NQR_line_MHz": 8.72}, "As2": {"Vzz_1e21_V_per_m2": 3.15, "asymmetry": 0.88, "Vzz_axis": "along c", "isotope": "75As", "quadrupole_coupling_size_MHz": 23.7, "highest_NQR_line_MHz": 13.3}}}, "ground_state": {"method": "r²SCAN", "program": "dft", "energy_above_hull_meV_per_atom": 92, "magnetic_order": "ferrimagnetic", "kind_of_order_is_decided_in_this_method": false}, "notes_on_the_results": {"notes": ["By Löwdin's projections, As1's p orbital along the axis of Vzz holds 1.45 electrons, and the two across it 1.47 each on average; As2's p orbital along the axis of Vzz holds 1.43 electrons, and the two across it 1.42 each on average. These counts move charge from anions to cations, so they compare only between sites with like neighbours, and to about 0.03 electron. In our tests an imbalance of under 0.2 electron followed the gradient poorly.", "At Ca, Mn1 and Mn2, a coarser mesh of k-points may change the gradient by up to a quarter, or by 0.04 × 10²¹ V/m² where it is small.", "Where the asymmetry is near 1, Vzz's sign and axis say little.", "The remaining notes are on the crystal's structure and ground state.", "The magnetic order is undecided, since the lowest states are too close to rank with confidence.", "The ground state's bands, in r²SCAN, touch or overlap only slightly, and that functional can close a real gap."]}, "run_times": {"this_property": ["r²SCAN single point with electric field gradients, 2 runs (11 atoms, spin-polarised): 30 s (637 k-points) and 55 s (1,296 k-points) on 16 vCPUs (AMD EPYC).", "r²SCAN single point (11 atoms, 624 k-points, spin-polarised): 43 s on 16 vCPUs (AMD EPYC).", "Together these used 34 vCPU-minutes."]}}